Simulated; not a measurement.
{"formula": "NdScO3", "space_group": "Pnma", "property": "the electronic and static permittivities, Born charges and optical vibrations at Γ", "method": {"name": "the dielectric response, starting from the crystal as relaxed in revPBE", "program": "our DFT code", "run_in": "revPBE", "as_run": ["Our DFT code calculated the response to a field and the vibrations at Γ by perturbation theory in revPBE, for the relaxed crystal."], "by_quantity": ["birefringence: revPBE, of the electrons alone, at long wavelengths; in size", "refractive index: revPBE, of the electrons alone, at long wavelengths"], "in_general": "Perturbation theory gives the electronic permittivity and, except in most magnets, the Born charges. Where it can't take the ground state's functional, another stands in. Harmonic vibrations give the ions' part. Against measurements, r²SCAN's electronic permittivity was typically 5% off (HSE06's 2%), at worst 31% high or 66% low, and the top frequency 3%. Across 120 crystals, r²SCAN's static permittivity was typically 4% off below 20, and 21% above. Our DFT code gives the electrons' response and force constants. A repeat uses VASP. Our own scripts take slopes where runs give only forces or Berry phases, impose symmetry and sum rules, find the modes, and apply Gonze and Lee's formulas.", "caveats": ["Our PAW files hold the 4f electrons of Nd in the core, as those of a trivalent ion, so its 4f moments and levels are left out unless a method treats that shell by name."]}, "notes": ["Our DFT code calculated the response to a field and the vibrations at Γ by perturbation theory in revPBE, for the relaxed crystal."], "values": {"electronic_permittivity": 4.87, "static_permittivity": 29.7, "refractive_index": 2.206, "birefringence": 0.062, "lowest_optical_vibration_at_Γ_in_cm⁻¹": 86, "highest_vibration_at_Γ_without_the_longitudinal_shift_in_cm⁻¹": 623, "highest_vibration_at_Γ_with_the_longitudinal_shift_in_cm⁻¹": 623}, "structure": {"cell": {"a": 5.866, "b": 8.144, "c": 5.638}, "sites": [["Nd", "4c", 0.0556, 0.25, 0.4834], ["Sc", "4a", 0, 0, 0], ["O", "4c", 0.4577, 0.25, 0.6111], ["O", "8d", 0.2001, 0.559, 0.6996]], "relaxed_in": "revPBE", "starting_structure": "a measured one from the Crystallography Open Database"}, "notes_on_the_results": {"notes": ["Electronic permittivity ε∞, with the ions held: 4.92 along a, 4.71 along b and 4.98 along c, with a mean of 4.87. Well below the gap and above the vibrations, the mean gives a refractive index of 2.206, and the birefringence is 0.062.", "Born charges in e, as means over directions: Nd +3.98 (principal values +3.64, +3.95 and +4.36), Sc +4.05, O1 −2.69 (principal values −3.16, −2.93 and −1.99), O2 −2.67 (principal values −3.36, −2.49 and −2.17).", "Static permittivity, with the ions free and the cell held: 27.0 along a, 30.4 along b and 31.6 along c, with a mean of 29.7. Of the 24.8 that the ions add to the mean, 4.43 comes from the vibration at 131 cm⁻¹ (kinetic energy 66% O, 22% Nd and 12% Sc), 4.40 from that at 155 cm⁻¹ (54% O, 31% Nd and 15% Sc) and 2.75 from that at 261 cm⁻¹ (74% Sc and 25% O). The lowest vibration that adds 0.1 or more is at 95 cm⁻¹ (82% Nd and 14% Sc), and adds 0.21. The polar vibrations' mean frequency, weighted by what each adds and taken over inverse squares, is 183 cm⁻¹.", "Optical vibrations at Γ, without the longitudinal shift, run from 86 to 623 cm⁻¹, and number 57. The lowest one's kinetic energy is 81% Nd and 13% O, and the highest one's 100% O. With the field that a long polar wave brings, the polar vibrations reach 618 cm⁻¹ at most, so the highest frequency is still the 623 of one that isn't polar."]}, "run_times": {"this_calculation": ["Our DFT code, revPBE DFPT Γ-point phonons, permittivity and Born charges with their ground state (20 atoms, 36 k-points, 144-point k-mesh for the field's response in a reduced basis): 2.6 min on 16 vCPUs (Intel Xeon)."]}}